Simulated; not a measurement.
{"formula": "YBi15O24", "space_group": "Pm", "property": "surface energy and band edges", "of": {"face": "(1 1 2)", "terminations": ["4 O, with Bi at 0.31 Å beneath it as cut", "YO4, with Bi7O4 at 0.34 Å beneath it as cut"]}, "method": {"name": "r²SCAN on a slab, with HSE06 for the band edges that are marked so", "program": "dft", "known_error": "We haven't tested such a face's values against measurement."}, "notes": ["The slab's two sides differ, so its energy and stress are their means, and any pair of numbers is in the order of the terminations.", "The slab is bare and stoichiometric. A learned potential (PET-OMat) chose its cut and starting positions, from which r²SCAN relaxed it, with its middle held. A reconstruction may have been missed.", "The remaining notes are on the crystal's structure and ground state.", "The gap in r²SCAN is typically 20 to 30% too narrow, by our tests.", "With spin–orbit coupling a gap in r²SCAN is usually too narrow, so it needn't be nearer the real one than the gap without."], "caution": "Some of these results are doubtful; see the notes after them.", "values": {"mean_surface_energy_J_per_m2": 0.39, "ionisation_energy_eV": null, "electron_affinity_eV": null, "mean_tensile_surface_stress_averaged_over_directions_N_per_m": -0.3, "outer_atoms_move_out_from_slab_middle_A": [{"O": {"least": -2.31, "greatest": -0.13}}, {"O": {"least": -1.57, "greatest": 0.12}, "Y": -0.27}]}, "structure": {"cell": {"a": 7.856, "b": 7.679, "c": 11.31, "beta": 91.13}, "sites": [["Y", "1a", -0.0014, 0, -0.0043], ["Bi", "1a", 0.0303, 0, 0.5055], ["Bi", "1a", 0.5288, 0, 0.0175], ["Bi", "1a", 0.5477, 0, 0.5073], ["Bi", "1b", 0.0481, 0.5, 0.5064], ["Bi", "1b", 0.0587, 0.5, 0.0184], ["Bi", "1b", 0.5334, 0.5, 0.5184], ["Bi", "1b", 0.5373, 0.5, 0.0153], ["Bi", "2c", 0.2705, 0.2498, 0.26], ["Bi", "2c", 0.2916, 0.252, 0.7618], ["Bi", "2c", 0.7745, 0.2451, 0.2566], ["Bi", "2c", 0.7902, 0.2476, 0.7599], ["O", "1a", 0.7703, 0, 0.0922], ["O", "1a", 0.7851, 0, 0.3375], ["O", "1a", 0.7918, 0, 0.588], ["O", "1a", 0.7922, 0, 0.8369], ["O", "1b", 0.2723, 0.5, 0.1852], ["O", "1b", 0.2927, 0.5, 0.4349], ["O", "1b", 0.2898, 0.5, 0.6863], ["O", "1b", 0.2943, 0.5, 0.9343], ["O", "2c", 0, 0.2768, 0.8866], ["O", "2c", 0.0953, 0.2031, 0.6308], ["O", "2c", 0.1033, 0.2015, 0.117], ["O", "2c", 0.4882, 0.2039, 0.1438], ["O", "2c", 0.4937, 0.1999, 0.6388], ["O", "2c", 0.602, 0.2973, 0.3948], ["O", "2c", 0.5997, 0.2996, 0.8903], ["O", "2c", 0.9969, 0.3002, 0.3742]], "relaxed_in": "r²SCAN", "starting_structure": "a calculated one from the Materials Project", "slab": {"atoms": 200, "thickness_A": 19.6, "surface_cell": {"a": 10.99, "b": 15.88, "gamma": 91.5}}}, "ground_state": {"method": "r²SCAN", "program": "dft", "energy_above_hull_meV_per_atom": 34, "magnetic_order": "none"}, "notes_on_the_results": {"notes": ["Once relaxed, the slab seems to have an electric field inside, which tilts its levels from one face to the other. So its levels are unreliable, and aren't given as values.", "Relaxing forms new Bi–O bonds of 2.05 Å in place of severed ones.", "It moves O atoms by up to 3.4 Å, so the values are of a face that has rearranged, and may no longer end as it was cut.", "The surface energy isn't converged with thickness: a thinner slab gives 0.49 J/m².", "Relaxed in a learned potential, the crystal itself gains a little by distorting, which may have lowered this surface energy by up to 0.03 J/m².", "The surface stress isn't converged with thickness: a thinner slab gives 0.1 N/m.", "The cut breaks 9.2 Bi–O (2.06 to 2.68 Å) and 1.1 Y–O (2.40 to 2.46 Å) bonds per nm², besides 3.4 Bi–O (2.70 to 3.01 Å) contacts, for the two new faces together.", "The values leave out spin–orbit coupling, which takes the crystal's gap from 1.97 to 1.85 eV, and can move both band edges.", "The remaining notes are on the crystal's structure and ground state.", "The ground state's band edges weren't searched for again with spin–orbit coupling, so its gap with that may be too wide."]}, "run_times": {"this_property": ["The learned potential PET-OMat, first guess at the structure, which DFT may not use (40 atoms): 12 s on 4 vCPUs (AMD EPYC).", "The learned potential PET-OMat, screening and relaxations of candidate slabs, 5 runs (at most 128 atoms): from 3.6 min (1 face) to 23 min (14 faces) on 16 vCPUs (AMD EPYC), summing to 42 min.", "r²SCAN single point, 7 runs: from 47 s (80 atoms, 2 k-points, cell with vacuum) to 8.9 min (120 atoms, 6 k-points, cell with vacuum) on 4 vCPUs, summing to 27 min.", "r²SCAN single point, 4 runs: from 9 s (200 atoms, 6 k-points, cell with vacuum) to 29 s (200 atoms, 20 k-points, cell with vacuum) on one H100 GPU, summing to 65 s.", "r²SCAN single point, 10 runs: from 55 s (120 atoms, 2 k-points, cell with vacuum) to 13 min (120 atoms, 28 k-points, cell with vacuum) on 16 vCPUs, summing to 39 min.", "r²SCAN single point, 4 runs: from 42 s (40 atoms, 28 k-points) to 4.2 min (120 atoms, 4 k-points, cell with vacuum) on 4 vCPUs, summing to 8.2 min.", "r²SCAN relaxation in a fixed cell, 3 runs (cell with vacuum): from 1.7 min (80 atoms, 6 k-points, 12 steps) to 23 min (200 atoms, 4 k-points, 26 steps) on 16 vCPUs (AMD EPYC), summing to 28 min.", "r²SCAN single point with band energies (120 atoms, 6 k-points, bands at 17 k-points, cell with vacuum): 2.5 min on 16 vCPUs (AMD EPYC).", "r²SCAN single point with band energies, 2 runs (40 atoms, bands at 1 k-point): 23 s (12 k-points) and 77 s (18 k-points) on 4 vCPUs (Intel Xeon).", "r²SCAN single point with band energies (200 atoms, 4 k-points, bands at 14 k-points, cell with vacuum): 17 s on one H100 GPU.", "HSE06 single point with band energies (40 atoms, 18 k-points, bands at 1 k-point): 55 s on 32 vCPUs (Intel Xeon).", "HSE06 single point, 2 runs (2 k-points, cell with vacuum): 1.7 min (80 atoms) and 6.8 min (120 atoms) on 16 vCPUs.", "r²SCAN relaxation in a fixed cell (120 atoms, 4 k-points, cell with vacuum, 16 steps): 4.0 min on 16 vCPUs (AMD EPYC).", "Together these used 36 vCPU-hours and 82 s of an H100.", "These runs were for 7 cuts of its faces together."]}}